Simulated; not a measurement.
{"formula": "CsPaMoO6", "space_group": "Imma", "property": "Bader charges", "method": {"name": "r²SCAN, with Bader's analysis of the density", "program": "our DFT code", "known_error": "In our tests on over 100 crystals, our DFT code's and VASP's mean charges of an element differed by 0.01 e in the median, and by about 0.3 e at most, in perchlorates, where our DFT code's match a calculation with all the electrons."}, "notes": ["Sites are numbered by element in the order of the structure's list, and are given only where an element's atoms differ by 0.05 e or more.", "A Bader charge is not an oxidation state: in a salt it's usually smaller, and in an alloy it also counts how the atoms share the space.", "Our own script averages the atoms' charges, and gives any maximum of the density on a bond between two like atoms of a non-metal or metalloid to those atoms.", "The values leave out spin–orbit coupling.", "The remaining notes are on the crystal's structure and ground state.", "Few compounds of Pa have been made, so a missing competing phase is likelier than usual.", "Where empty 5f levels set the gap, that in r²SCAN can be far narrower than a hybrid functional's, and we haven't tested it against measurement.", "With spin–orbit coupling a gap in r²SCAN is usually too narrow, so it needn't be nearer the real one than the gap without."], "values": {"mean_charges_e": {"Cs": 0.92, "Pa": 3.01, "Mo": 2.94, "O": -1.14}, "charges_of_unlike_sites_e": {"O1": -1.08, "O2": -1.22, "O3": -1.14}, "mean_basin_volumes_Å3": {"Cs": 39.8, "Pa": 15.8, "Mo": 8.4, "O": 15.9}}, "structure": {"cell": {"a": 7.445, "b": 7.907, "c": 10.846}, "sites": [["Cs", "4e", 0, 0.25, 0.6118], ["Pa", "4a", 0, 0, 0], ["Mo", "4c", 0.25, 0.25, 0.25], ["O", "4e", 0, 0.25, 0.292], ["O", "4e", 0, 0.25, 0.9229], ["O", "16j", 0.2076, 0.0791, 0.1299]], "relaxed_in": "r²SCAN", "starting_structure": "a calculated one from the Alexandria database"}, "ground_state": {"method": "r²SCAN", "program": "our DFT code", "energy_above_hull_meV_per_atom": 78, "magnetic_order": "none"}, "run_times": {"this_property": ["Our DFT code, r²SCAN single point with Bader charges (18 atoms, 5×5×5 k-mesh): 56 s on 4 vCPUs (Intel Xeon)."]}}